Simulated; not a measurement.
{"formula": "YAuO2", "space_group": "P6_3/mmc", "property": "Bader charges", "method": {"name": "r²SCAN, with Bader's analysis of the density", "program": "our DFT code", "known_error": "In our tests on over 100 crystals, our DFT code's and VASP's mean charges of an element differed by 0.01 e in the median, and by about 0.3 e at most, in perchlorates, where our DFT code's match a calculation with all the electrons."}, "notes": ["A Bader charge is not an oxidation state: in a salt it's usually smaller, and in an alloy it also counts how the atoms share the space.", "Our own script averages the atoms' charges, and gives any maximum of the density on a bond between two like atoms of a non-metal or metalloid to those atoms.", "The values leave out spin–orbit coupling.", "The remaining notes are on the crystal's structure and ground state.", "In our tests on compounds of Rh, Ir, Pd, Pt or Au with oxygen or a halogen, the gap in r²SCAN was typically 30 to 50% narrower than HSE06's, which may itself be too wide.", "With spin–orbit coupling a gap in r²SCAN is usually too narrow, so it needn't be nearer the real one than the gap without."], "structure": {"cell": {"a": 3.556, "c": 12.05}, "sites": [["Y", "2a", 0, 0, 0], ["Au", "2c", "1/3", "2/3", 0.25], ["O", "4f", "1/3", "2/3", 0.0824]], "relaxed_in": "r²SCAN", "starting_structure": "a calculated one from the Materials Project"}, "values": {"mean_charges_e": {"Y": 2.25, "Au": 0.35, "O": -1.3}, "mean_basin_volumes_Å3": {"Y": 12.7, "Au": 25.8, "O": 13.7}}, "ground_state": {"method": "r²SCAN", "program": "our DFT code", "energy_above_hull_meV_per_atom": 59, "magnetic_order": "none"}, "run_times": {"this_property": ["Our DFT code, r²SCAN single point with Bader charges (8 atoms, 363 k-points): 14 s on 4 vCPUs (Intel Xeon)."]}}